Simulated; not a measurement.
{"formula": "YZr8", "space_group": "I4/mmm", "property": "plasma frequency and Fermi velocity", "method": {"name": "r²SCAN", "program": "The DFT code and BoltzTraP2 26.3.1", "known_error": "In our tests on 28 metals, its plasma frequencies missed the measured ones by 13% in the median and were mostly too high, most of all in the magnets Fe and FeSn, at 1.7 and 2.6 times the measured."}, "notes": ["BoltzTraP2 interpolated the bands from 4305 irreducible k-points. The sums over the Fermi surface are at 300 K, without spin–orbit coupling. The plasma frequency is Drude's, unscreened. All electrons are taken to have one mean free path λ, which isn't calculated. Correlations that make electrons heavier are left out."], "values": {"plasma_frequency_eV": 4.41, "rms_fermi_velocity_1e5_m_per_s": 3.36, "resistivity_times_mean_free_path_1e-16_ohm_m2": 9.27, "lowest_plasma_frequency_eV": 4.2, "highest_plasma_frequency_eV": 4.81, "resistivity_times_mean_free_path_along_best_axis_1e-16_ohm_m2": 7.96, "resistivity_times_mean_free_path_along_worst_axis_1e-16_ohm_m2": 10.1}, "structure": {"cell": {"a": 9.768, "c": 4.556}, "sites": [["Y", "2a", 0, 0, 0], ["Zr", "8h", 0.3279, 0.3279, 0], ["Zr", "8i", 0.3371, 0, 0]], "relaxed_in": "r²SCAN", "starting_structure": "a calculated one from the Alexandria database"}, "ground_state": {"method": "r²SCAN", "program": "dft", "energy_above_hull_meV_per_atom": 113, "magnetic_order": "none"}, "notes_on_the_results": {"notes": ["The plasma frequency is 4.20 eV in the ab plane and 4.81 along c, with a root mean square of 4.41. On their own k-mesh, these sums have 1.59 states per eV and atom at the Fermi level.", "The resistivity times λ is 10.1 × 10⁻¹⁶ Ω m² in the ab plane and 7.96 along c, with a harmonic mean of 9.27."]}, "run_times": {"this_property": ["r²SCAN single point with band energies (9 atoms, 192 k-points, bands at 42 k-points): 14 s on 4 vCPUs (AMD EPYC).", "r²SCAN single point with band energies, 12 runs (9 atoms, 192 k-points): from 9 s (bands at 110 k-points) to 36 s (bands at 1,435 k-points) on 16 vCPUs (AMD EPYC), summing to 4.3 min.", "BoltzTraP2, band interpolation and Boltzmann transport, 5 runs (9 atoms, 11 bands): from 5 s (42 irreducible k-points) to 25 s (1,595 irreducible k-points) on 4 vCPUs (AMD EPYC), summing to 52 s.", "BoltzTraP2, band interpolation and Boltzmann transport (9 atoms, 11 bands, 4,305 irreducible k-points): 1.9 min on 32 vCPUs (AMD EPYC).", "Together these used 2.2 vCPU-hours."]}}